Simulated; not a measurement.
{"formula": "YPt6Ga", "space_group": "P4/mmm", "property": "electric field gradients and quadrupole couplings", "method": {"name": "r²SCAN", "program": "dft", "known_error": "These runs use's own PAW data, which differ from the ground state's."}, "notes": ["The gradients are for atoms at rest. Vzz is the tensor's principal value of largest size. A coupling is the size of eQVzz/h, for the isotope's tabulated quadrupole moment Q (Stone, IAEA, INDC(NDS)-0833, 2021). A site's number counts its element's sites in the structure's order.", "Spin–orbit coupling is left out, which can move the gradients at and beside Pt. In our tests it moved some heavy elements' by next to nothing, and Bi's in Bi₂Se₃ by over half."], "caution": "Some of these results are doubtful; see the notes after them.", "values": {"sites": {"Y": {"Vzz_1e21_V_per_m2": 0.56, "asymmetry": 0.0}, "Pt1": {"Vzz_1e21_V_per_m2": -14.6, "asymmetry": 0.0, "Vzz_axis": "along c"}, "Pt2": {"Vzz_1e21_V_per_m2": -6.55, "asymmetry": 0.0, "Vzz_axis": "along c"}, "Pt3": {"Vzz_1e21_V_per_m2": -9.36, "asymmetry": 0.03, "Vzz_axis": "at right angles to c"}, "Ga": {"Vzz_1e21_V_per_m2": -1.23, "asymmetry": 0.0, "isotope": "69Ga", "quadrupole_coupling_size_MHz": 5.07, "highest_NQR_line_MHz": 2.54}}}, "structure": {"cell": {"a": 4.036, "c": 7.899}, "sites": [["Y", "1a", 0, 0, 0], ["Pt", "1c", 0.5, 0.5, 0], ["Pt", "1d", 0.5, 0.5, 0.5], ["Pt", "4i", 0, 0.5, 0.2657], ["Ga", "1b", 0, 0, 0.5]], "relaxed_in": "r²SCAN", "starting_structure": "a calculated one from the Alexandria database"}, "ground_state": {"method": "r²SCAN", "program": "dft", "energy_above_hull_meV_per_atom": 17, "magnetic_order": "none"}, "notes_on_the_results": {"notes": ["By Löwdin's projections in the DFT code, Pt1's d orbitals hold 9.01 electrons, and dxy + dx²−y² − (dxz + dyz)/2 − dz² is +0.06, with z along the axis of Vzz; Pt2's d orbitals hold 8.96 electrons, and dxy + dx²−y² − (dxz + dyz)/2 − dz² is +0.06, with z along the axis of Vzz; Pt3's d orbitals hold 8.99 electrons, and dxy + dx²−y² − (dxz + dyz)/2 − dz² is +0.07, with z along the axis of Vzz. These counts move charge from anions to cations, so they compare only between sites with like neighbours, and to about 0.03 electron. A positive imbalance makes Vzz more positive, but uneven p orbitals, which aren't counted, often outweigh it.", "The gradient at Pt1, Pt2 and Pt3 is what is left of large parts that cancel.", "At Y and Ga, a coarser mesh of k-points may change the gradient by up to a quarter, or by 0.04 × 10²¹ V/m² where it is small.", "We haven't compared a gradient at Pt1, Pt2 and Pt3 with measurement, so the known error doesn't cover it."]}, "run_times": {"this_property": ["r²SCAN single point with electric field gradients (8 atoms, 3,072 k-points): 65 s on 4 vCPUs (Intel Xeon).", "r²SCAN single point with electric field gradients on a coarser k-mesh as a check (8 atoms, 1,440 k-points): 23 s on 4 vCPUs (Intel Xeon).", "r²SCAN single point (8 atoms, 648 k-points): 21 s on 4 vCPUs (AMD EPYC).", "Together these used 7.3 vCPU-minutes."]}}